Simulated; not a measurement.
{"formula": "Sr3Fe2ScO9", "space_group": "P-3m1", "property": "Bader charges", "method": {"name": "r²SCAN+U (U = 2.5 eV on Fe), with Bader's analysis of the density", "program": "our DFT code", "known_error": "In our tests on over 100 crystals, our DFT code's and VASP's mean charges of an element differed by 0.01 e in the median, and by about 0.3 e at most, in perchlorates, where our DFT code's match a calculation with all the electrons."}, "notes": ["A Bader charge is not an oxidation state: in a salt it's usually smaller, and in an alloy it also counts how the atoms share the space.", "Our own script averages the atoms' charges, and gives any maximum of the density on a bond between two like atoms of a non-metal or metalloid to those atoms.", "Electrons between the atoms, as in an electride, count as an atom's unless the density has a maximum there.", "The remaining notes are on the crystal's structure and ground state.", "r²SCAN+U can choose the wrong magnetic order, or give one to a crystal that really has none."], "caution": "The crystal's structure or ground state is in some doubt; see the notes after the results.", "values": {"mean_charges_e": {"Sr": 1.63, "Fe": 1.98, "Sc": 2.04, "O": -1.21}, "mean_basin_volumes_Å3": {"Sr": 15.5, "Fe": 6.5, "Sc": 7.8, "O": 12.3}}, "structure": {"cell": {"a": 5.511, "c": 6.757}, "sites": [["Sr", "1a", 0, 0, 0], ["Sr", "2d", "1/3", "2/3", 0.3266], ["Fe", "2d", "1/3", "2/3", 0.8346], ["Sc", "1b", 0, 0, 0.5], ["O", "3e", 0.5, 0, 0], ["O", "6i", 0.1734, 0.8266, 0.678]], "relaxed_in": "r²SCAN+U (U = 2.5 eV on Fe)", "starting_structure": "a calculated one from the Alexandria database"}, "ground_state": {"method": "r²SCAN+U", "program": "our DFT code", "energy_above_hull_meV_per_atom": 25, "magnetic_order": "ferromagnetic"}, "notes_on_the_results": {"notes": ["The remaining notes are on the crystal's structure and ground state.", "The Fe ions lie on a symmetry axis and, by a rough count from the net moment, may have their d level partly filled, and no run started from a Jahn–Teller distortion that alternates from ion to ion. So r²SCAN+U could have missed a gap that needs such a distortion, or an order of the orbitals or charges.", "The crystal comes out as a metal with its U, which suits insulators: a U favours moments, and an order of charges or orbitals that would open a gap can be missed."]}, "run_times": {"this_property": ["Our DFT code, r²SCAN+U single point with Bader charges (15 atoms, 1,152 k-points, spin-polarised): 54 s on 16 vCPUs (AMD EPYC)."]}}